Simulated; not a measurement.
{"material": "amorphous SiO₂/largely crystalline HfO₂ with an oxide layer of 75% Ti and 25% Pm", "family": "dipole layers between amorphous silica and largely crystalline hafnia", "design": {"dopant": "Ti", "codopant": "Pm", "share": 25}, "added_cations_1e14_per_cm2": {"Pm": 1.81, "Ti": 5.44}, "method": "Learned potentials made this structure. NEP89 quenched the two films, and PET-MAD relaxed them, and then, with every mass set to 25 u, melted the middle of the stack at 5000 K, held it at 3200 K for 4.5 ps, cooled it to 1400 K in 9 ps and then to 100 K, and relaxed it. r²SCAN in our DFT code at 500 eV (PAW, Γ point, dipole correction) then relaxed it for up to 12 steps, towards 0.12 eV/Å. Atoms tagged 0 stayed where the potentials put them, and those tagged 2 moved as one body. The undoped stacks' and crystalline oxides' values were calculated beforehand in our DFT code, with the same PAW files. A threshold shift is the vacuum step of a blank, which is the same stack with a layer of HfO₂, less this stack's. The learned potential is poor for open 4f shells, so it melted La in place of Pm, and only the DFT relaxation tells the two apart. There Pm is trivalent, with its 4f electrons held in the core, so their levels are left out of the gap.", "check_against_measurements": "This method missed its check: for six elements, differences between mean shifts were 0.32 V off, where 0.25 was allowed and predicting no change gives 0.44. That supports a large change's direction, and not its size. The other quantities are unchecked. No measured shift was compared for Pm. Measured with Ti alone, in other stacks: about +0.25 V for 1 nm of its oxide (Maeng et al., Applied Physics Letters 96, 082905, 2010).", "limits": "There is no silicon channel, gate metal or fixed charge, and the layer was put at the interface by hand. The potentials have no explicit long-range electrostatics. PET-MAD's energies favour large dipoles more than r²SCAN's do, so it probably exaggerates differences between layers. The slab's free faces can set its gap. The melt's height is fixed by an assumed volume for each oxide, which the added thickness mostly repeats.", "note": "This is one small glass. Its step scatters from glass to glass by 0.6 to 1.2 V, depending on the layer, so only the mean of many is a prediction. A state's shares are as our DFT code divides it among the atoms, and another division would give other shares.", "caution": "Some of these results are doubtful; see the notes after them.", "zero_of_the_shifts": "The blank only adds HfO₂ to HfO₂, which should shift nothing, yet its vacuum step lies 0.26 ± 0.05 V from that of the stack with no layer, for an unknown cause. So the zero of these shifts is unsure by about that much, and those from the blank were mostly more negative than the measured ones. This layer's mean shift is negative from the blank and positive from the stack with no layer, so the calculation doesn't show which way it moves a threshold.", "threshold_shift_of_all_cells_V": {"mean": -0.133, "standard_error": 0.073, "cells": 127, "mean_from_the_stack_with_no_layer": 0.135}, "r2SCAN": {"vacuum_step_hafnia_less_silica_eV": -0.233, "slab_gap_eV": 2.984, "highest_filled_state_shares": {"O": 0.94, "Si": 0.0, "Hf": 0.05, "Pm": 0.0, "Ti": 0.01}, "lowest_empty_state_shares": {"O": 0.21, "Si": 0.0, "Hf": 0.03, "Pm": 0.0, "Ti": 0.75}, "threshold_shift_V": -1.287, "largest_force_left_eV_per_angstrom": 0.099, "dopants": {"Pm": {"effective_coordination_number": 5.0, "oxygen_bond_angstrom": 2.372, "share_of_its_oxygens_on_Si": 0.0, "share_of_its_oxygens_on_Hf": 0.8}, "Ti": {"effective_coordination_number": 4.71, "oxygen_bond_angstrom": 1.905, "share_of_its_oxygens_on_Si": 0.07, "share_of_its_oxygens_on_Hf": 0.81}}, "Si_O_Si_bridges": 48, "oxygens_on_one_Si": 1, "O_O_bonds": 0}, "structure_from_the_learned_potentials": {"cell_angstrom": [10.5, 10.5, 29.0], "elements": "O Si O Si O O O Si O O Si Si O O Si Si O Si O Si O O O O O O Si O O Si Si O Si O O O O O O O O O Si O Si Si Si Si O O O O O O O O Si Si O O O O Si Si O O Si O O O O Si O O Hf O Hf O O O O O O O Hf Hf O Hf O O O O O O O O O O O Hf O Hf O O O Hf Hf O Hf O Hf O O O O Hf O O O O O Hf Hf Hf O Hf O Hf O O O O O Hf Hf O Hf Hf Hf O Hf O Hf O O Pm Ti O O O O Ti Pm Ti O O O O O Ti Ti O O Ti O O O", "tags": "10011010111001110001011000111001110010000001100101111000100010110011111012112111111111122212211122222221211122212221212122211111222121122221112211111111111111111111111", "positions_angstrom": [[6.156, 1.228, 12.228], [8.084, 5.656, 6.556], [2.458, 1.23, 7.752], [0.63, 1.634, 11.856], [4.074, 6.049, 9.853], [4.621, 7.228, 5.461], [2.534, 3.109, 9.79], [8.967, 0.831, 7.14], [4.112, 7.147, 12.169], [5.779, 8.044, 10.356], [2.959, 3.378, 11.325], [7.81, 8.662, 6.758], [7.625, 8.585, 8.391], [8.358, 6.688, 10.515], [3.151, 6.325, 11.158], [6.572, 9.151, 9.483], [8.011, 5.58, 8.184], [2.859, 3.557, 5.723], [8.404, 7.239, 6.229], [8.313, 6.622, 12.129], [5.014, 1.647, 7.199], [8.274, 10.293, 13.049], [9.84, 2.654, 12.01], [6.356, 9.006, 6.126], [0.539, 3.223, 7.921], [4.599, 8.04, 7.924], [5.981, 2.503, 11.242], [9.342, 4.341, 10.09], [9.143, 7.831, 12.724], [5.016, 5.669, 5.875], [3.93, 6.607, 8.351], [7.315, 10.003, 10.657], [1.24, 7.39, 9.178], [2.677, 4.913, 11.77], [9.648, 1.973, 6.192], [4.716, 5.544, 7.453], [0.85, 0.987, 10.38], [10.43, 6.488, 8.908], [6.643, 5.344, 5.791], [5.637, 10.237, 8.714], [2.336, 6.854, 8.108], [2.965, 3.714, 7.334], [6.07, 1.26, 8.346], [7.275, 3.436, 11.539], [5.595, 7.728, 11.941], [10.417, 3.417, 6.402], [4.815, 8.59, 6.395], [9.686, 9.442, 12.716], [9.85, 0.458, 8.435], [9.925, 9.509, 11.029], [1.471, 3.82, 16.277], [1.977, 2.454, 12.233], [1.837, 7.155, 10.69], [3.967, 4.629, 5.128], [7.546, 1.38, 7.698], [0.984, 8.976, 9.0], [6.907, 10.312, 12.195], [3.644, 0.997, 6.61], [3.87, 9.921, 6.18], [9.304, 4.615, 6.171], [4.537, 3.13, 11.592], [1.226, 3.705, 5.419], [9.058, 5.783, 9.383], [8.842, 3.842, 11.542], [8.76, 9.914, 6.352], [3.258, 1.998, 5.363], [0.101, 10.193, 9.689], [5.81, 9.174, 12.741], [5.985, 2.171, 9.666], [6.727, 6.716, 12.501], [0.381, 0.404, 12.905], [2.073, 2.758, 8.287], [5.342, 5.784, 16.37], [3.254, 9.128, 22.05], [1.474, 3.633, 18.199], [8.509, 7.849, 20.117], [1.501, 8.013, 22.336], [1.472, 5.153, 19.788], [10.17, 7.668, 18.11], [2.552, 1.862, 17.902], [5.522, 0.426, 15.243], [6.702, 7.771, 18.145], [10.078, 2.495, 18.223], [7.206, 5.279, 17.935], [3.469, 1.286, 19.709], [3.31, 6.118, 19.635], [5.196, 10.442, 20.317], [10.252, 0.1, 23.438], [8.5, 4.198, 23.864], [4.999, 4.197, 23.872], [10.14, 4.954, 17.994], [8.503, 1.392, 23.813], [1.504, 9.452, 23.862], [5.209, 5.264, 19.628], [3.371, 4.506, 18.287], [2.462, 0.856, 15.034], [10.251, 9.128, 22.049], [8.5, 9.45, 23.864], [5.001, 6.64, 23.815], [3.253, 5.348, 23.44], [10.248, 1.35, 21.854], [3.254, 0.097, 23.441], [1.498, 6.642, 23.807], [8.46, 2.592, 20.175], [1.497, 1.393, 23.811], [10.114, 1.35, 19.824], [10.25, 6.261, 19.664], [6.47, 8.172, 15.413], [6.752, 0.098, 23.441], [3.254, 3.878, 22.05], [8.5, 2.762, 22.338], [8.439, 0.082, 20.048], [6.748, 3.879, 22.051], [3.253, 1.351, 21.858], [5.002, 9.449, 23.868], [3.895, 1.344, 16.394], [6.746, 6.602, 21.859], [1.418, 7.693, 20.208], [6.749, 9.129, 22.048], [1.518, 2.273, 20.173], [10.251, 6.6, 21.854], [8.5, 8.013, 22.338], [6.75, 5.347, 23.442], [1.481, 8.841, 18.582], [2.8, 7.253, 17.929], [9.942, 7.995, 16.01], [4.203, 9.194, 16.771], [5.107, 9.28, 18.689], [1.504, 4.2, 23.864], [3.253, 6.601, 21.857], [5.005, 1.392, 23.817], [4.982, 2.555, 20.227], [8.503, 6.639, 23.808], [5.335, 4.219, 17.695], [6.849, 6.402, 19.732], [10.252, 3.876, 22.049], [5.001, 8.011, 22.34], [1.503, 2.762, 22.337], [10.252, 5.348, 23.438], [8.891, 9.53, 16.818], [6.633, 1.297, 19.723], [6.972, 10.25, 18.245], [5.0, 2.761, 22.341], [6.75, 1.353, 21.857], [8.538, 5.205, 19.967], [7.743, 1.189, 16.24], [6.851, 6.722, 16.546], [8.922, 5.14, 12.58], [1.079, 6.746, 15.593], [10.496, 10.125, 18.885], [4.912, 7.726, 20.084], [5.041, 9.158, 15.119], [10.157, 4.452, 15.414], [8.578, 3.81, 18.38], [6.866, 2.71, 18.205], [4.818, 3.008, 16.209], [10.084, 1.401, 15.418], [8.436, 3.448, 16.449], [3.52, 8.136, 14.593], [0.787, 0.268, 14.926], [8.621, 9.265, 18.752], [1.35, 9.179, 16.432], [3.016, 9.857, 19.199], [2.557, 7.727, 16.036], [8.612, 6.524, 15.792], [4.868, 0.92, 18.131], [10.326, 9.142, 14.279]]}, "structure_after_r2SCAN": {"cell_angstrom": [10.5, 10.5, 29.0], "elements": "O Si O Si O O O Si O O Si Si O O Si Si O Si O Si O O O O O O Si O O Si Si O Si O O O O O O O O O Si O Si Si Si Si O O O O O O O O Si Si O O O O Si Si O O Si O O O O Si O O Hf O Hf O O O O O O O Hf Hf O Hf O O O O O O O O O O O Hf O Hf O O O Hf Hf O Hf O Hf O O O O Hf O O O O O Hf Hf Hf O Hf O Hf O O O O O Hf Hf O Hf Hf Hf O Hf O Hf O O Pm Ti O O O O Ti Pm Ti O O O O O Ti Ti O O Ti O O O", "tags": "10011010111001110001011000111001110010000001100101111000100010110011111012112111111111122212211122222221211122212221212122211111222121122221112211111111111111111111111", "positions_angstrom": [[6.157, 1.26, 12.18], [8.084, 5.656, 6.556], [2.458, 1.23, 7.752], [0.651, 1.671, 11.807], [4.072, 6.043, 9.846], [4.621, 7.228, 5.461], [2.55, 3.132, 9.774], [8.967, 0.831, 7.14], [4.129, 7.156, 12.144], [5.802, 8.036, 10.338], [2.975, 3.41, 11.311], [7.81, 8.662, 6.758], [7.625, 8.585, 8.391], [8.352, 6.695, 10.511], [3.155, 6.339, 11.153], [6.581, 9.158, 9.482], [8.011, 5.58, 8.184], [2.859, 3.557, 5.723], [8.404, 7.239, 6.229], [8.314, 6.653, 12.128], [5.014, 1.647, 7.199], [8.288, 10.354, 13.007], [9.862, 2.686, 11.975], [6.356, 9.006, 6.126], [0.539, 3.223, 7.921], [4.599, 8.04, 7.924], [5.994, 2.547, 11.217], [9.354, 4.358, 10.08], [9.12, 7.89, 12.682], [5.016, 5.669, 5.875], [3.93, 6.607, 8.351], [7.337, 10.03, 10.624], [1.24, 7.393, 9.179], [2.659, 4.934, 11.762], [9.648, 1.973, 6.192], [4.716, 5.544, 7.453], [0.869, 1.021, 10.328], [10.43, 6.488, 8.908], [6.643, 5.344, 5.791], [5.637, 10.237, 8.714], [2.336, 6.854, 8.108], [2.965, 3.714, 7.334], [6.07, 1.26, 8.346], [7.289, 3.476, 11.524], [5.608, 7.742, 11.927], [10.417, 3.417, 6.402], [4.815, 8.59, 6.395], [9.7, 9.499, 12.67], [9.85, 0.458, 8.435], [9.931, 9.528, 10.991], [1.493, 3.938, 16.044], [2.005, 2.464, 12.197], [1.844, 7.171, 10.684], [3.967, 4.629, 5.128], [7.546, 1.38, 7.698], [0.984, 8.976, 9.0], [6.921, 10.352, 12.158], [3.644, 0.997, 6.61], [3.87, 9.921, 6.18], [9.304, 4.615, 6.171], [4.557, 3.192, 11.56], [1.226, 3.705, 5.419], [9.056, 5.795, 9.385], [8.858, 3.874, 11.537], [8.76, 9.914, 6.352], [3.258, 1.998, 5.363], [0.119, 10.208, 9.673], [5.818, 9.214, 12.67], [5.989, 2.199, 9.644], [6.728, 6.723, 12.499], [0.39, 0.442, 12.826], [2.073, 2.758, 8.287], [5.322, 5.981, 16.249], [3.312, 9.285, 21.847], [1.532, 3.782, 17.949], [8.556, 8.001, 19.925], [1.56, 8.171, 22.132], [1.505, 5.283, 19.583], [10.223, 7.811, 17.95], [2.621, 2.033, 17.69], [5.633, 0.563, 15.143], [6.759, 7.926, 17.957], [10.13, 2.634, 18.026], [7.251, 5.412, 17.724], [3.52, 1.448, 19.507], [3.34, 6.265, 19.452], [5.256, 10.616, 20.112], [10.311, 0.258, 23.235], [8.559, 4.356, 23.661], [5.058, 4.355, 23.668], [10.172, 5.104, 17.753], [8.562, 1.55, 23.61], [1.562, 9.61, 23.659], [5.258, 5.432, 19.44], [3.417, 4.661, 18.098], [2.526, 0.938, 14.894], [10.31, 9.286, 21.846], [8.559, 9.608, 23.661], [5.06, 6.798, 23.611], [3.312, 5.505, 23.237], [10.307, 1.508, 21.65], [3.312, 0.255, 23.238], [1.557, 6.8, 23.604], [8.521, 2.749, 19.964], [1.556, 1.551, 23.608], [10.186, 1.498, 19.626], [10.305, 6.388, 19.479], [6.506, 8.292, 15.211], [6.81, 0.256, 23.237], [3.313, 4.036, 21.846], [8.558, 2.92, 22.135], [8.508, 0.236, 19.867], [6.806, 4.037, 21.848], [3.312, 1.509, 21.655], [5.061, 9.607, 23.664], [3.966, 1.555, 16.191], [6.805, 6.759, 21.655], [1.498, 7.822, 20.01], [6.808, 9.287, 21.845], [1.578, 2.407, 19.966], [10.31, 6.758, 21.651], [8.559, 8.171, 22.135], [6.809, 5.505, 23.239], [1.554, 8.986, 18.405], [2.817, 7.371, 17.742], [9.969, 8.097, 15.896], [4.258, 9.263, 16.618], [5.173, 9.44, 18.502], [1.563, 4.358, 23.661], [3.311, 6.759, 21.654], [5.064, 1.55, 23.613], [5.041, 2.722, 19.999], [8.562, 6.797, 23.605], [5.376, 4.374, 17.523], [6.905, 6.546, 19.539], [10.311, 4.034, 21.846], [5.06, 8.169, 22.136], [1.562, 2.92, 22.134], [10.311, 5.506, 23.234], [8.924, 9.657, 16.648], [6.697, 1.457, 19.532], [7.042, 10.425, 18.052], [5.059, 2.919, 22.138], [6.809, 1.511, 21.653], [8.59, 5.349, 19.756], [7.813, 1.292, 16.134], [6.863, 6.869, 16.378], [8.951, 5.172, 12.581], [1.094, 6.848, 15.426], [10.568, 10.269, 18.705], [4.968, 7.891, 19.886], [5.079, 9.301, 14.984], [10.147, 4.711, 15.326], [8.629, 3.926, 18.173], [6.926, 2.831, 17.985], [4.876, 3.214, 15.995], [10.1, 1.383, 15.321], [8.504, 3.54, 16.241], [3.542, 8.299, 14.422], [0.852, 0.313, 14.843], [8.689, 9.418, 18.578], [1.396, 9.279, 16.272], [3.068, 10.021, 19.004], [2.595, 7.818, 15.855], [8.641, 6.65, 15.617], [4.899, 1.053, 17.908], [10.393, 9.182, 14.171]]}, "notes_on_the_results": {"known_limit": "Where our DFT code holds a lanthanide's 4f shell in the core, it uses pslibrary's PAW files with an added f projector. That projector was set by agreement with VASP, so a repeat in VASP isn't wholly independent. "}, "run_times": ["melt and quench of 2 cells with the learned potential PET-MAD, 64 runs (167 atoms): 2,032 to 8,424 s each on 4 vCPUs (AMD EPYC, Intel Xeon).", "r²SCAN relaxation in our DFT code, 128 runs (167 atoms): 123 to 1,285 s each on 16 vCPUs (AMD EPYC, Intel Xeon).", "HSE06 single point in our DFT code, 4 runs (167 atoms): 502 to 1,219 s each on 16 vCPUs (AMD EPYC, Intel Xeon)."]}